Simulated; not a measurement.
{"formula": "Zr2CrPt", "space_group": "P4/mmm", "property": "plasma frequency and Fermi velocity", "method": {"name": "r²SCAN", "program": "The DFT code and BoltzTraP2 26.3.1", "known_error": "In our tests on 28 metals, its plasma frequencies missed the measured ones by 13% in the median and were mostly too high, most of all in the magnets Fe and FeSn, at 1.7 and 2.6 times the measured."}, "notes": ["BoltzTraP2 interpolated the bands from 660 irreducible k-points. The sums over the Fermi surface are at 300 K, without spin–orbit coupling. The plasma frequency is Drude's, unscreened. All electrons are taken to have one mean free path λ, which isn't calculated. Correlations that make electrons heavier are left out.", "These are the figures of the magnetic order that is given, and can change much with that order.", "The remaining notes are on the crystal's structure and ground state.", "r²SCAN puts the magnetic metals Cr, Fe and Co too low in energy beside many of their compounds, so one that has been made can seem unstable, most of all where that element is among its competing phases.", "r²SCAN can give a metal moments that are too large, or that the real one lacks, and can choose the wrong order."], "caution": "The crystal's structure or ground state is in some doubt; see the notes after the results.", "structure": {"cell": {"a": 3.316, "c": 6.481}, "sites": [["Zr", "2g", 0, 0, 0.2425], ["Cr", "1c", 0.5, 0.5, 0], ["Pt", "1d", 0.5, 0.5, 0.5]], "relaxed_in": "r²SCAN", "starting_structure": "a guess, made by putting other elements into a known structure and scaling its cell"}, "values": {"plasma_frequency_eV": 4.49, "rms_fermi_velocity_1e5_m_per_s": 4.37, "resistivity_times_mean_free_path_1e-16_ohm_m2": 11.6, "lowest_plasma_frequency_eV": 3.81, "highest_plasma_frequency_eV": 4.8, "resistivity_times_mean_free_path_along_best_axis_1e-16_ohm_m2": 10.5, "resistivity_times_mean_free_path_along_worst_axis_1e-16_ohm_m2": 15.0, "spin_polarisation_of_current_percent": -10}, "ground_state": {"method": "r²SCAN", "program": "dft", "energy_above_hull_meV_per_atom": 172, "magnetic_order": "ferromagnetic", "kind_of_order_is_decided_in_this_method": false}, "notes_on_the_results": {"notes": ["The plasma frequency is 4.80 eV in the ab plane and 3.81 along c, with a root mean square of 4.49.", "The resistivity times λ is 10.5 × 10⁻¹⁶ Ω m² in the ab plane and 15.0 along c, with a harmonic mean of 11.6.", "The mean plasma frequency is 3.02 eV for the majority spin and 3.33 eV for the minority spin, which add in squares. In these sums the two spins have 0.22 and 0.50 states per eV and atom, with root-mean-square velocities of 5.33 and 3.88 × 10⁵ m/s. With one relaxation time, the current's spin polarisation is 10%, in favour of the minority spin.", "The remaining notes are on the crystal's structure and ground state.", "The magnetic order is undecided, since the lowest states are too close to rank with confidence."]}, "run_times": {"this_property": ["r²SCAN single point with band energies, 5 runs (4 atoms, 3,136 k-points, spin-polarised): from 11 s (bands at 660 k-points) to 14 s (bands at 320 k-points) on 16 vCPUs (AMD EPYC), summing to 62 s.", "BoltzTraP2, band interpolation and Boltzmann transport, 3 runs (4 atoms): from 13 s (8 bands, 108 irreducible k-points) to 15 s (9 bands, 660 irreducible k-points) on 4 vCPUs, summing to 41 s.", "Together these used 19 vCPU-minutes."]}}